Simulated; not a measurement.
{"formula": "BBr3", "space_group": "P6_3/m", "property": "refractive index and optical absorption", "method": {"name": "r²SCAN+rVV10 by independent particles, moved to HSE06's gap, without excitons, local fields, phonons or spin–orbit coupling", "program": "dft", "known_error": "In our tests on three crystals of molecules or rare-gas atoms the refractive index was 6 to 9% too high, partly because their relaxed cells are denser than the measured ones."}, "notes": ["Local fields, which are strong in a molecule or a molecular ion, would lower the index most along its bonds, and can halve the birefringence.", "The onsets rest on HSE06's gap, which is too narrow in such crystals, and leave out excitons, which lower a real edge and so take back much of that error, or reverse it. In our two tests, that gap lay 0.3 and 0.4 eV above the measured edge of absorption.", "Coordinates of k are in the reciprocal axes of the conventional cell.", "The remaining notes are on the crystal's structure and ground state.", "In a crystal of molecules, the gap in r²SCAN+rVV10 was typically 35 to 45% narrower than by G₀W₀ in our tests."], "values": {"refractive_index_at_long_wavelengths": 1.79, "electronic_permittivity": 3.21, "refractive_index_at_589_nm": 1.83, "refractive_index_at_589_nm_by_polarisation": {"across c": 1.92, "along c": 1.64}, "birefringence_at_long_wavelengths": 0.251, "birefringence_at_589_nm": 0.276, "abbe_number": 31, "onset_of_direct_absorption_at_1_per_μm_eV": 5.18, "onset_above_band_gap_eV": 0.37, "onset_of_direct_absorption_at_10_per_μm_eV": 5.24, "direct_absorption_at_589_nm_per_μm": 0, "efficiency_of_an_ideal_solar_cell_0.5_μm_thick_by_direct_absorption_percent": 0.0}, "structure": {"cell": {"a": 6.391, "c": 6.717}, "sites": [["B", "2c", "1/3", "2/3", 0.25], ["Br", "6h", 0.045, 0.3611, 0.25]], "relaxed_in": "r²SCAN+rVV10", "starting_structure": "a measured one from the Crystallography Open Database"}, "ground_state": {"method": "r²SCAN+rVV10", "program": "dft", "energy_above_hull_meV_per_atom": 0, "magnetic_order": "none"}, "notes_on_the_results": {"notes": ["Every transition is moved up by 0.79 eV, which makes the least direct gap 5.18 eV, as in HSE06. The band gap in HSE06 is 4.81 eV, and without phonons nothing is absorbed between the two.", "The transition across r²SCAN+rVV10's least direct gap, at a point near k = (0.43, 0.14, 0.28), is weak: its Kane energy 2|p|²/m is 0.09 eV, as a mean over polarisations (0.13 across c and 0.02 along c). That is summed over the 2 transitions within about 0.03 eV of the lowest. No transition at that point up to 3.0 eV higher has a mean Kane energy of 1 eV. But absorption is strong just above that gap, so the transition across the least direct gap doesn't describe the edge.", "The polarisations' onsets lie close together: their spread, from where one reaches 1 per μm to where all do, is 0.01 eV.", "Up to 12 eV, the mean ε₂, smoothed by 0.1 eV, has 5 peaks, of which the lowest in energy and the most prominent are 5.4 at 5.8 eV, 3.0 at 8.4 eV, 4.2 at 9.3 eV and 7.5 at 10.8 eV."]}, "run_times": {"this_property": ["HSE06 single point with band energies (8 atoms, 3×3×3 k-mesh, bands at 7 k-points): 19 s on 16 vCPUs (Intel Xeon).", "r²SCAN+rVV10 single point with independent-particle optics (8 atoms, 5×5×5 k-mesh, 67 bands, k·p interpolation between the k-points): 32 s on 4 vCPUs (Intel Xeon).", "r²SCAN+rVV10 single point with independent-particle optics (8 atoms, 5×5×5 k-mesh, 1 k-point for the optics, 21 empty bands): 19 s on 4 vCPUs (Intel Xeon).", "Together these used 8.5 vCPU-minutes."]}}